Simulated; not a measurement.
{"formula": "WMo3Se4S4", "space_group": "P3m1", "property": "phonon spectrum", "method": {"name": "harmonic phonons by finite displacements in r²SCAN+rVV10", "program": "The DFT code for the forces and phonopy 4.13 for the interpolation, with our own scripts for the force constants and sums", "known_error": "In our tests of r²SCAN on insulators without moments, the highest optical frequency at Γ, without any longitudinal shift, was typically 1.3% from the measured one (91 crystals) and the entropy at 298 K 1.2% (62), with nine in ten within about 6 and 4%, but one soft polar mode was 30% too low."}, "notes": ["The force constants are from frozen waves at 8 distinct wavevectors, on a superlattice that is at least 12 Å across.", "The LO–TO splitting is from Born charges and ε∞ found by perturbation theory with r²SCAN.", "The sums over the modes are given whether or not the crystal survives to each temperature, and leave out anharmonicity and thermal expansion.", "An instability between the calculated wavevectors could be missed, as could a weak one to a uniform strain.", "The Debye temperature is that of a Debye spectrum with the same mean frequency, and can lie far from the usual one, which rests on the sound waves.", "The dispersion's lines are in the reciprocal axes of the conventional cell, and run from Γ up to the wave that doubles the primitive cell. A point with * is interpolated, which is least sure for the lowest branches, and can make a real mode imaginary. At ζ = 0 the longitudinal modes have their shift for that direction.", "The values leave out spin–orbit coupling.", "The remaining notes are on the crystal's structure and ground state.", "With spin–orbit coupling a gap in r²SCAN+rVV10 is usually too narrow, so it needn't be nearer the real one than the gap without."], "caution": "Some of these results are doubtful; see the notes after them.", "values": {"has_imaginary_modes": null, "highest_frequency_cm-1": 462, "optical_frequencies_at_gamma_cm-1": [18, 18, 20, 20, 28, 28, 31, 34, 50, 171, 171, 177, 177, 247, 252, 252, 254, 278, 278, 279, 279, 292, 292, 314, 360, 372, 372, 372, 372, 408, 411, 460, 462], "frequencies_at_zone_boundary_cm-1": {"A": [9, 9, 11, 11, 16, 20, 23, 23, 27, 27, 40, 49, 171, 171, 177, 177, 247, 252, 252, 254, 278, 278, 279, 279, 292, 292, 315, 360, 372, 372, 372, 372, 408, 411, 461, 462], "M": [105, 116, 132, 132, 146, 153, 154, 163, 168, 172, 190, 198, 213, 221, 228, 230, 232, 241, 248, 267, 271, 291, 297, 298, 306, 307, 321, 325, 348, 348, 349, 350, 373, 373, 400, 400], "L": [105, 116, 132, 132, 146, 153, 154, 163, 168, 172, 190, 198, 213, 221, 228, 230, 232, 241, 248, 267, 271, 291, 297, 298, 306, 307, 321, 325, 348, 348, 349, 350, 373, 373, 400, 400]}, "dispersion_cm-1": {"(ζ, 0, 0)": {"ζ = 0": [0, 0, 0, 18, 18, 20, 20, 28, 28, 31, 34, 50, 171, 171, 177, 177, 247, 252, 252, 254, 278, 278, 279, 279, 292, 294, 314, 360, 372, 372, 372, 373, 407, 411, 460, 462], "ζ = 1/4": [70, 77, 82, 89, 95, 96, 108, 110, 120, 139, 171, 172, 182, 189, 207, 215, 227, 229, 250, 271, 287, 288, 289, 294, 303, 315, 317, 334, 352, 353, 363, 364, 404, 406, 412, 414], "ζ = 1/2": [105, 116, 132, 132, 146, 153, 154, 163, 168, 172, 190, 198, 213, 221, 228, 230, 232, 241, 248, 267, 271, 291, 297, 298, 306, 307, 321, 325, 348, 348, 349, 350, 373, 373, 400, 400]}, "(ζ, ζ, 0)": {"ζ = 0": [0, 0, 0, 18, 18, 20, 20, 28, 28, 31, 34, 50, 171, 171, 177, 177, 247, 252, 252, 254, 278, 278, 279, 279, 292, 294, 314, 360, 372, 372, 372, 373, 407, 411, 460, 462], "ζ = 1/3*": [106, 130, 136, 150, 151, 172, 180, 181, 184, 184, 203, 212, 216, 216, 224, 226, 231, 232, 258, 262, 262, 285, 299, 311, 311, 314, 329, 329, 330, 332, 351, 351, 359, 360, 389, 389], "ζ = 1/2": [105, 116, 132, 132, 146, 153, 154, 163, 168, 172, 190, 198, 213, 221, 228, 230, 232, 241, 248, 267, 271, 291, 297, 298, 306, 307, 321, 325, 348, 348, 349, 350, 373, 373, 400, 400]}, "(0, 0, ζ)": {"ζ = 0": [0, 0, 0, 18, 18, 20, 20, 28, 28, 31, 34, 50, 171, 171, 177, 177, 247, 252, 252, 254, 278, 278, 279, 279, 292, 292, 315, 360, 372, 372, 372, 372, 407, 411, 461, 462], "ζ = 1/4*": [5, 5, 9, 15, 15, 22, 22, 25, 28, 28, 38, 49, 171, 171, 177, 177, 247, 252, 252, 254, 278, 278, 279, 279, 292, 292, 315, 360, 372, 372, 372, 372, 407, 411, 461, 462], "ζ = 1/2": [9, 9, 11, 11, 16, 20, 23, 23, 27, 27, 40, 49, 171, 171, 177, 177, 247, 252, 252, 254, 278, 278, 279, 279, 292, 292, 315, 360, 372, 372, 372, 372, 408, 411, 461, 462]}}, "density_of_states": {"bin_width_cm-1": 25, "percent_of_modes": [0, 1, 2, 3, 7, 8, 6, 7, 11, 5, 7, 8, 10, 7, 10, 4, 4, 1, 0]}, "mean_frequency_cm-1": 245, "mean_frequency_by_element_cm-1": {"W": 174, "Mo": 238, "Se": 201, "S": 311}, "debye_temperature_of_the_mean_frequency_K": 469, "widest_gap_cm-1": 0, "zero_point_energy_meV_per_atom": 45.5, "vibrational_free_energy_meV_per_atom": {"50 K": 45, "100 K": 43, "200 K": 31, "298 K": 9, "600 K": -97, "1000 K": -297}, "vibrational_entropy_J_per_K_mol_atoms": {"50 K": 1.7, "100 K": 6.4, "200 K": 16.9, "298 K": 25.1, "600 K": 41.4, "1000 K": 53.9}, "isochoric_heat_capacity_J_per_K_mol_atoms": {"50 K": 3.6, "100 K": 10.8, "200 K": 19.0, "298 K": 21.9, "600 K": 24.1, "1000 K": 24.6}, "isochoric_specific_heat_at_298_K_J_per_g_K": 0.287, "mean_on_site_force_constant_N_per_m": {"W": 399, "Mo": 384, "Se": 207, "S": 197}, "rms_displacement_along_one_axis_at_298_K_Å": null, "rms_displacement_along_one_axis_at_0_K_Å": null, "rms_displacement_by_axis_at_298_K_Å": null}, "structure": {"cell": {"a": 3.236, "c": 25.564}, "sites": [["W", "1a", 0, 0, 0], ["Mo", "1a", 0, 0, 0.4912], ["Mo", "1b", "1/3", "2/3", 0.25], ["Mo", "1b", "1/3", "2/3", 0.7409], ["Se", "1a", 0, 0, 0.6751], ["Se", "1a", 0, 0, 0.8067], ["Se", "1b", "1/3", "2/3", 0.0661], ["Se", "1b", "1/3", "2/3", 0.9339], ["S", "1a", 0, 0, 0.1899], ["S", "1a", 0, 0, 0.3101], ["S", "1b", "1/3", "2/3", 0.4311], ["S", "1b", "1/3", "2/3", 0.5513]], "relaxed_in": "r²SCAN+rVV10", "starting_structure": "a calculated one from the Alexandria database"}, "ground_state": {"method": "r²SCAN+rVV10", "program": "dft", "energy_above_hull_meV_per_atom": 29, "magnetic_order": "none"}, "notes_on_the_results": {"notes": ["The optical frequencies at Γ are without the shift of the longitudinal modes, which takes none above the highest.", "The zone's boundary is listed only where a wave doubles the cell. The softest mode there has 47% of its kinetic energy on Se, 32% on W and 17% on Mo, and moves the atoms mostly perpendicular to c.", "The spectrum has no gap wider than 6 cm⁻¹.", "A mode at Γ or on the zone's boundary is too soft, beside the calculation's noise, to be sure of its frequency or that it's real, so the displacements are unsettled and may be far off, and the sums at 50 to 200 K are less sure than the rest.", "The remaining notes are on the crystal's structure and ground state.", "Another structure of this formula, one from the Materials Project in space group P3m1 too but with its atoms arranged differently, lies 15 meV per atom below the crystal.", "At its size, the gap in r²SCAN+rVV10 is typically 20 to 40% too narrow, by our tests, and can be under half the real one."]}, "run_times": {"this_property": ["r²SCAN+rVV10 single point, 169 runs: from 19 s (12 atoms, 384 k-points) to 6.8 min (48 atoms, 96 k-points) on 16 vCPUs, summing to 7.5 h.", "r²SCAN DFPT permittivity and Born charges with their ground state (12 atoms, 225 k-points, further k-points of its own for the field's response): 58 s on 16 vCPUs (Intel Xeon).", "phonopy, phonon spectrum and thermal properties from given force constants (12 atoms): 3 s on 4 vCPUs (AMD EPYC).", "phonopy, phonon density of states from given force constants (12 atoms): 3 s on 4 vCPUs (AMD EPYC).", "phonopy, phonon dispersion from given force constants (12 atoms): 2 s on 4 vCPUs (AMD EPYC).", "Together these used 121 vCPU-hours."]}}